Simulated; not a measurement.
{"material": "amorphous C₅₇H₄₃ at 2.481 g/cm³", "family": "covalent amorphous films", "design": {"base": "C", "second": "H", "second_percent": 43, "third": null, "third_percent": 0, "fourth": null, "fourth_percent": 0, "packing": 102}, "nominal_atomic_percent": {"C": 57.0, "H": 43.0}, "method": "Learned potentials (NEPs) cooled 6 melts of about 144 atoms (starting temperature 4000 K) at 8.8 K/ps, at the design's density. Of several coolings of each, the amorphous one of lowest energy was annealed by the learned potential PET-MAD. The amorphous ones were 6 from NEP89. r²SCAN+rVV10 then relaxed each glass's atoms at 0 K. Springs hindered gas molecules from forming while it was hot, and where there is Si they also hinder any O from bonding to C or H. The density is an input. So fast a quench leaves far more dangling bonds than a real film has, and the composition may really crystallise or unmix. VASP then calculated the cells in r²SCAN+rVV10 at one k-point, without spin. A cell counts as relaxed if no force is over 0.15 eV/Å. A learned potential proposes how the ions follow a strain or a field, and directions in which it slides are pinned. That can leave one cell's modulus a fifth too high. The moduli are Voigt's averages, an upper bound. Neighbours are counted within 0.4 Å of the sum of their covalent radii but not across four-membered rings, and their means are over the atoms other than hydrogen. The mean bond length averages each kind of bond's median, and leaves out bonds to hydrogen. The formation energy is from the elements' crystals and molecules, whose runs had their own cutoff and k-meshes, with no correction. The electrons' responses are plain r²SCAN's. The spectrum is of independent electrons on a finer mesh, with the empty bands raised by HSE06's shift. The index is at 633 nm, from ε∞ in a finite field, with that spectrum's dispersion. A defect's absorption can pull a cell's index below √ε∞.", "check_against_measurements": {"summary": "Against measurements on deposited films, at their measured densities, this method's mean error, and its root-mean-square error in a change, were: Young's modulus 15% high and 31% (9 cases, and 4 with no value); index 31% high and 76% (10 cases, and 7 with no value); dielectric constant κ 4% low and 23% (13 cases, and 1 with no value). Over amorphous materials of all sorts, they were 1% high and 2% for 50 bond lengths, and 1% high and 13% for 53 coordination numbers. The index did no better than predicting no change. No formation energy or thermal conductivity was compared.", "properties": {"Young's modulus": {"bar": "missed, with an error in a change of 31%, against a bar of 22% and 143% for predicting no change", "least_change_taken_as_resolved": "37%"}, "dielectric constant κ": {"bar": "missed, with an error in a change of 23%, against a bar of 15% and 40% for predicting no change", "least_change_taken_as_resolved": "27%"}, "mean bond length": {"bar": "missed, with an error in a change of 2.7% among films, against a bar of 2% and 22% for predicting no change", "least_change_taken_as_resolved": "4%"}, "mean coordination number": {"bar": "missed, with an error in a change of 13% (15% among films), against a bar of 10% and 69% for predicting no change", "least_change_taken_as_resolved": "17%"}}, "failed": {"refractive index": "an error in a change of 76%, against a bar of 3.5% and 18% for predicting no change"}}, "density_g_per_cm3": {"mean": 2.481, "standard_error": 0.0, "cells": 6}, "youngs_modulus_gpa": {"mean": 411.093, "standard_error": 9.658, "cells": 6}, "mean_coordination": {"mean": 3.811, "standard_error": 0.012, "cells": 6}, "mean_bond_length_angstrom": {"mean": 1.501, "standard_error": 0.003, "cells": 6}, "formation_energy_ev_per_atom": {"mean": 0.231, "standard_error": 0.007, "cells": 6}, "pressure_gpa": {"mean": 30.814, "standard_error": 1.009, "cells": 6}, "reuss_lower_bound_on_youngs_modulus_gpa": 398.247, "neighbours": {"C": {"C": {"number": 3.055, "median_distance_angstrom": 1.501}, "H": {"number": 0.757, "median_distance_angstrom": 1.077}}, "H": {"C": {"number": 1.003, "median_distance_angstrom": 1.077}}}, "notes_on_the_results": {"remarks": ["Cell 1 gave no response to a field. Its gap in r²SCAN is under 0.25 eV, which is too narrow for a finite field.", "Cell 2 gave no response to a field. The electrons didn't reach self-consistency.", "Cell 3 gave no response to a field. Its ε∞ was very uneven or far too large, as a level in the gap can make it, and is left out.", "Cell 4 gave no response to a field. Its gap in r²SCAN is under 0.25 eV, which is too narrow for a finite field.", "HSE06's highest filled and lowest empty levels at Γ, which may be a defect's, lie 0.45, 2.56, 0.56, 0.40 eV apart in the cells. It puts the six levels on each side of the gap 0.84 eV further apart, on average, than r²SCAN does."]}, "run_times": ["melt and quenches on learned NEPs in LAMMPS, and an anneal on PET-MAD-S 1.6, 6 runs (144 to 145 atoms): 8,460 to 9,358 s each on 4 vCPUs (AMD EPYC).", "r²SCAN+rVV10 relaxation in VASP, 6 runs (144 to 145 atoms): 347 to 1,124 s each on 16 vCPUs (AMD EPYC, Intel Xeon).", "r²SCAN response to a field in VASP, with no result, 3 runs: 50 to 1,483 s each on 16 vCPUs (Intel Xeon).", "r²SCAN+rVV10 elastic constants in VASP, 6 runs (144 to 145 atoms): 458 to 1,084 s each on 16 vCPUs (AMD EPYC, Intel Xeon).", "HSE06 levels in VASP, 4 runs (144 atoms): 82 to 619 s each on 16 vCPUs (AMD EPYC).", "r²SCAN optical spectrum in VASP, 4 runs (144 atoms): 226 to 545 s each on 16 vCPUs (AMD EPYC, Intel Xeon).", "r²SCAN response to a field in VASP (144 atoms): 1,160 s on 16 vCPUs (AMD EPYC).", "a step, with no result: 742 s on 16 vCPUs (AMD EPYC)."]}